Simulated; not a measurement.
{"material": "amorphous La₁O₁.₀₉N₀.₂₇ on 4H-SiC", "family": "amorphous insulators on GaN and silicon carbide", "design": {"channel": "4H-SiC", "host": "La", "guest": null, "share": 0.5, "nitrogen": 0.2}, "what": "one periodic stack of amorphous La₁O₁.₀₉N₀.₂₇ and 4H-SiC(0001), with two interfaces", "formula": "La36C120H24N12O48Si120", "method": "Quenched from the melt with the learned potential PET-MAD, and partly relaxed in r²SCAN with the channel's inner planes held. The barriers use this stack's line-up, HSE06 edges for the channel, and dielectric-dependent PBE0 edges for the vibrating glass. The channel is two mirrored halves, whose backs are capped with hydrogen and face each other across a gap.", "check_against_measurements": {"summary": "Barriers for holes were compared with 18 photoemission values from three groups, mostly of simple oxides on GaN. A change of insulator within one group's values was 0.63 eV off, against 1.03 eV for predicting no change, but among the metal oxides alone it was hardly better than predicting no change. Barriers for electrons failed the same check (1.6 eV off, no better than no change), and oxynitrides, the interface's own dipole and the other properties are unchecked.", "properties": {"barrier for holes": {"bar": "missed, with an error in a change of 0.63 eV, where 0.5 was allowed and predicting no change gives 1.03", "least_change_taken_as_resolved": "0.65 eV"}}, "failed": {"barrier for electrons": "an error in a change of 1.63 eV, against a bar of 0.50 and 1.60 for predicting no change"}}, "known_limit": "Against 12 measured cases on GaN and SiC, ten of this method's conduction edges were within about 0.8 eV, as often high as low. MgO's was about 3 eV too low, and that of an oxide of Al and Ti 1.5 eV too high. So a change in the barrier for electrons between insulators was no better than predicting none.", "caveats": ["By our own rule, a cell is partly crystallised if its cations' strongest Bragg peak is over half a perfect crystal's. Glassy ones have 0.15 to 0.4 of it, and some lie between.", "The hybrid's gaps of these glasses can miss those of real films by about 2 eV either way. Silica's is 9.9 eV against a measured 8.9 (Afanas'ev and Stesmans, 2000), and MgO's barriers on GaN are 2.3 eV for holes and 0.1 for electrons, against a measured 1.2 and 2.8 (Supardan and colleagues, 2019)."], "quench_ps": 13.8, "partly_crystallised": false, "strongest_bragg_peak_of_the_cations": 0.356, "barriers_ev": {"electrons": -0.562, "holes": 0.632}, "r2scan_gap_at_one_k_point_ev": 1.495, "largest_force_left_ev_angstrom": 0.408, "structure_from_learned_potential": {"lattice_angstrom": [[9.228, 5.328, 0.0], [-9.228, 5.328, 0.0], [0.0, 0.0, 48.468]], "sites_fractional": [["Si", 0.0021, 0.496, 0.5682], ["Si", 0.1704, 0.843, 0.5677], ["Si", 0.0007, 0.0217, 0.5621], ["Si", 0.1419, 0.3095, 0.5622], ["Si", 0.3324, 0.6721, 0.5662], ["Si", 0.3321, 0.175, 0.5651], ["Si", 0.4984, 0.5003, 0.5669], ["Si", 0.6707, 0.8344, 0.5651], ["Si", 0.5109, 0.0064, 0.5695], ["Si", 0.6683, 0.3383, 0.5688], ["Si", 0.836, 0.6703, 0.5686], ["Si", 0.8533, 0.1671, 0.5625], ["C", 0.1649, 0.6713, 0.5542], ["C", 0.3396, 0.0066, 0.5546], ["C", 0.1707, 0.1674, 0.5485], ["C", 0.3236, 0.4935, 0.5552], ["C", 0.502, 0.835, 0.5535], ["C", 0.5023, 0.3368, 0.5532], ["C", 0.6669, 0.6652, 0.5536], ["C", 0.8281, 0.9954, 0.549], ["C", 0.6775, 0.1717, 0.5552], ["C", 0.8372, 0.5044, 0.5548], ["C", 0.0009, 0.8432, 0.5554], ["C", 0.9995, 0.3398, 0.5492], ["Si", 0.166, 0.6676, 0.5144], ["Si", 0.3349, 0.0008, 0.5146], ["Si", 0.1677, 0.1666, 0.5112], ["Si", 0.3311, 0.4985, 0.5142], ["Si", 0.5002, 0.8342, 0.5142], ["Si", 0.5011, 0.3343, 0.514], ["Si", 0.6669, 0.6657, 0.5141], ["Si", 0.8318, 0.9987, 0.5116], ["Si", 0.6687, 0.1677, 0.5146], ["Si", 0.8339, 0.5007, 0.5149], ["Si", 1.0, 0.8348, 0.5143], ["Si", 0.9996, 0.3352, 0.5118], ["C", 0.1667, 0.5, 0.5006], ["C", 0.3333, 0.8333, 0.5006], ["C", 0.1667, 1.0, 0.5006], ["C", 0.3333, 0.3333, 0.5006], ["C", 0.5, 0.6667, 0.5006], ["C", 0.5, 0.1667, 0.5006], ["C", 0.6667, 0.5, 0.5006], ["C", 0.8333, 0.8333, 0.5006], ["C", 0.6667, 1.0, 0.5006], ["C", 0.8333, 0.3333, 0.5006], ["C", 0.0, 0.6667, 0.5006], ["C", 0.0, 0.1667, 0.5006], ["Si", 0.1667, 0.5, 0.4615], ["Si", 0.3333, 0.8333, 0.4615], ["Si", 0.1667, 1.0, 0.4615], ["Si", 0.3333, 0.3333, 0.4615], ["Si", 0.5, 0.6667, 0.4615], ["Si", 0.5, 0.1667, 0.4615], ["Si", 0.6667, 0.5, 0.4615], ["Si", 0.8333, 0.8333, 0.4615], ["Si", 0.6667, 1.0, 0.4615], ["Si", 0.8333, 0.3333, 0.4615], ["Si", 0.0, 0.6667, 0.4615], ["Si", 0.0, 0.1667, 0.4615], ["C", 0.1667, 0.6667, 0.4485], ["C", 0.3333, 0.0, 0.4485], ["C", 0.1667, 0.1667, 0.4485], ["C", 0.3333, 0.5, 0.4485], ["C", 0.5, 0.8333, 0.4485], ["C", 0.5, 0.3333, 0.4485], ["C", 0.6667, 0.6667, 0.4485], ["C", 0.8333, 0.0, 0.4485], ["C", 0.6667, 0.1667, 0.4485], ["C", 0.8333, 0.5, 0.4485], ["C", 0.0, 0.8333, 0.4485], ["C", 0.0, 0.3333, 0.4485], ["Si", 0.1667, 0.6667, 0.4096], ["Si", 0.3333, 0.0, 0.4096], ["Si", 0.1667, 0.1667, 0.4096], ["Si", 0.3333, 0.5, 0.4096], ["Si", 0.5, 0.8333, 0.4096], ["Si", 0.5, 0.3333, 0.4096], ["Si", 0.6667, 0.6667, 0.4096], ["Si", 0.8333, 0.0, 0.4096], ["Si", 0.6667, 0.1667, 0.4096], ["Si", 0.8333, 0.5, 0.4096], ["Si", 0.0, 0.8333, 0.4096], ["Si", 0.0, 0.3333, 0.4096], ["C", 1.0, 0.5, 0.3967], ["C", 0.1667, 0.8333, 0.3967], ["C", 0.0, 0.0, 0.3967], ["C", 0.1667, 0.3333, 0.3967], ["C", 0.3333, 0.6667, 0.3967], ["C", 0.3333, 0.1667, 0.3967], ["C", 0.5, 0.5, 0.3967], ["C", 0.6667, 0.8333, 0.3967], ["C", 0.5, 1.0, 0.3967], ["C", 0.6667, 0.3333, 0.3967], ["C", 0.8333, 0.6667, 0.3967], ["C", 0.8333, 0.1667, 0.3967], ["Si", 1.0, 0.5, 0.3576], ["Si", 0.1667, 0.8333, 0.3576], ["Si", 0.0, 0.0, 0.3576], ["Si", 0.1667, 0.3333, 0.3576], ["Si", 0.3333, 0.6667, 0.3576], ["Si", 0.3333, 0.1667, 0.3576], ["Si", 0.5, 0.5, 0.3576], ["Si", 0.6667, 0.8333, 0.3576], ["Si", 0.5, 1.0, 0.3576], ["Si", 0.6667, 0.3333, 0.3576], ["Si", 0.8333, 0.6667, 0.3576], ["Si", 0.8333, 0.1667, 0.3576], ["C", 0.1667, 0.6667, 0.3446], ["C", 0.3333, 0.0, 0.3446], ["C", 0.1667, 0.1667, 0.3446], ["C", 0.3333, 0.5, 0.3446], ["C", 0.5, 0.8333, 0.3446], ["C", 0.5, 0.3333, 0.3446], ["C", 0.6667, 0.6667, 0.3446], ["C", 0.8333, 0.0, 0.3446], ["C", 0.6667, 0.1667, 0.3446], ["C", 0.8333, 0.5, 0.3446], ["C", 0.0, 0.8333, 0.3446], ["C", 0.0, 0.3333, 0.3446], ["H", 0.1667, 0.6667, 0.3225], ["H", 0.3333, 0.0, 0.3225], ["H", 0.1667, 0.1667, 0.3225], ["H", 0.3333, 0.5, 0.3225], ["H", 0.5, 0.8333, 0.3225], ["H", 0.5, 0.3333, 0.3225], ["H", 0.6667, 0.6667, 0.3225], ["H", 0.8333, 0.0, 0.3225], ["H", 0.6667, 0.1667, 0.3225], ["H", 0.8333, 0.5, 0.3225], ["H", 0.0, 0.8333, 0.3225], ["H", 0.0, 0.3333, 0.3225], ["Si", 1.0, 0.5025, 0.0045], ["Si", 0.1717, 0.8349, 0.9993], ["Si", 0.0013, 0.9997, 0.9977], ["Si", 0.1681, 0.3336, 0.9995], ["Si", 0.3257, 0.6602, 0.0007], ["Si", 0.3376, 0.1637, 0.9993], ["Si", 0.4981, 0.4971, 0.9966], ["Si", 0.6687, 0.8326, 0.9991], ["Si", 0.5041, 0.9961, 0.0001], ["Si", 0.6658, 0.3291, 0.9996], ["Si", 0.8337, 0.6669, 0.9997], ["Si", 0.8362, 0.1723, 0.9988], ["C", 0.1665, 0.6695, 0.0145], ["C", 0.3371, 0.9988, 0.0131], ["C", 0.1684, 0.1653, 0.0117], ["C", 0.3331, 0.4976, 0.0129], ["C", 0.4988, 0.8275, 0.0127], ["C", 0.5005, 0.3325, 0.0123], ["C", 0.666, 0.6648, 0.0121], ["C", 0.8357, 0.0026, 0.0117], ["C", 0.6685, 0.1653, 0.0131], ["C", 0.8304, 0.4989, 0.0134], ["C", 0.0025, 0.8344, 0.0121], ["C", 0.0023, 0.3343, 0.0135], ["Si", 0.1666, 0.6674, 0.0528], ["Si", 0.334, 1.0, 0.0518], ["Si", 0.1669, 0.1663, 0.0512], ["Si", 0.3339, 0.4994, 0.0516], ["Si", 0.4999, 0.8321, 0.0517], ["Si", 0.4999, 0.3335, 0.0513], ["Si", 0.666, 0.666, 0.0512], ["Si", 0.8339, 0.0005, 0.0511], ["Si", 0.6669, 0.1663, 0.0518], ["Si", 0.8326, 0.4999, 0.0523], ["Si", 0.0005, 0.8341, 0.0513], ["Si", 0.0004, 0.3335, 0.0523], ["C", 0.1667, 0.5, 0.0648], ["C", 0.3333, 0.8333, 0.0648], ["C", 0.1667, 1.0, 0.0648], ["C", 0.3333, 0.3333, 0.0648], ["C", 0.5, 0.6667, 0.0648], ["C", 0.5, 0.1667, 0.0648], ["C", 0.6667, 0.5, 0.0648], ["C", 0.8333, 0.8333, 0.0648], ["C", 0.6667, 1.0, 0.0648], ["C", 0.8333, 0.3333, 0.0648], ["C", 0.0, 0.6667, 0.0648], ["C", 0.0, 0.1667, 0.0648], ["Si", 0.1667, 0.5, 0.1039], ["Si", 0.3333, 0.8333, 0.1039], ["Si", 0.1667, 1.0, 0.1039], ["Si", 0.3333, 0.3333, 0.1039], ["Si", 0.5, 0.6667, 0.1039], ["Si", 0.5, 0.1667, 0.1039], ["Si", 0.6667, 0.5, 0.1039], ["Si", 0.8333, 0.8333, 0.1039], ["Si", 0.6667, 1.0, 0.1039], ["Si", 0.8333, 0.3333, 0.1039], ["Si", 0.0, 0.6667, 0.1039], ["Si", 0.0, 0.1667, 0.1039], ["C", 0.1667, 0.6667, 0.1169], ["C", 0.3333, 0.0, 0.1169], ["C", 0.1667, 0.1667, 0.1169], ["C", 0.3333, 0.5, 0.1169], ["C", 0.5, 0.8333, 0.1169], ["C", 0.5, 0.3333, 0.1169], ["C", 0.6667, 0.6667, 0.1169], ["C", 0.8333, 0.0, 0.1169], ["C", 0.6667, 0.1667, 0.1169], ["C", 0.8333, 0.5, 0.1169], ["C", 0.0, 0.8333, 0.1169], ["C", 0.0, 0.3333, 0.1169], ["Si", 0.1667, 0.6667, 0.1559], ["Si", 0.3333, 0.0, 0.1559], ["Si", 0.1667, 0.1667, 0.1559], ["Si", 0.3333, 0.5, 0.1559], ["Si", 0.5, 0.8333, 0.1559], ["Si", 0.5, 0.3333, 0.1559], ["Si", 0.6667, 0.6667, 0.1559], ["Si", 0.8333, 0.0, 0.1559], ["Si", 0.6667, 0.1667, 0.1559], ["Si", 0.8333, 0.5, 0.1559], ["Si", 0.0, 0.8333, 0.1559], ["Si", 0.0, 0.3333, 0.1559], ["C", 1.0, 0.5, 0.1687], ["C", 0.1667, 0.8333, 0.1687], ["C", 0.0, 0.0, 0.1687], ["C", 0.1667, 0.3333, 0.1687], ["C", 0.3333, 0.6667, 0.1687], ["C", 0.3333, 0.1667, 0.1687], ["C", 0.5, 0.5, 0.1687], ["C", 0.6667, 0.8333, 0.1687], ["C", 0.5, 1.0, 0.1687], ["C", 0.6667, 0.3333, 0.1687], ["C", 0.8333, 0.6667, 0.1687], ["C", 0.8333, 0.1667, 0.1687], ["Si", 1.0, 0.5, 0.2078], ["Si", 0.1667, 0.8333, 0.2078], ["Si", 0.0, 0.0, 0.2078], ["Si", 0.1667, 0.3333, 0.2078], ["Si", 0.3333, 0.6667, 0.2078], ["Si", 0.3333, 0.1667, 0.2078], ["Si", 0.5, 0.5, 0.2078], ["Si", 0.6667, 0.8333, 0.2078], ["Si", 0.5, 1.0, 0.2078], ["Si", 0.6667, 0.3333, 0.2078], ["Si", 0.8333, 0.6667, 0.2078], ["Si", 0.8333, 0.1667, 0.2078], ["C", 0.1667, 0.6667, 0.2208], ["C", 0.3333, 0.0, 0.2208], ["C", 0.1667, 0.1667, 0.2208], ["C", 0.3333, 0.5, 0.2208], ["C", 0.5, 0.8333, 0.2208], ["C", 0.5, 0.3333, 0.2208], ["C", 0.6667, 0.6667, 0.2208], ["C", 0.8333, 0.0, 0.2208], ["C", 0.6667, 0.1667, 0.2208], ["C", 0.8333, 0.5, 0.2208], ["C", 0.0, 0.8333, 0.2208], ["C", 0.0, 0.3333, 0.2208], ["H", 0.1667, 0.6667, 0.2429], ["H", 0.3333, 0.0, 0.2429], ["H", 0.1667, 0.1667, 0.2429], ["H", 0.3333, 0.5, 0.2429], ["H", 0.5, 0.8333, 0.2429], ["H", 0.5, 0.3333, 0.2429], ["H", 0.6667, 0.6667, 0.2429], ["H", 0.8333, 0.0, 0.2429], ["H", 0.6667, 0.1667, 0.2429], ["H", 0.8333, 0.5, 0.2429], ["H", 0.0, 0.8333, 0.2429], ["H", 0.0, 0.3333, 0.2429], ["La", 0.0371, 0.7025, 0.7689], ["O", 0.7809, 0.3844, 0.6606], ["O", 0.3652, 0.5866, 0.6544], ["O", 0.5756, 0.457, 0.7787], ["O", 0.4894, 0.5083, 0.6008], ["La", 0.3304, 0.7378, 0.6933], ["La", 0.5521, 0.1735, 0.6937], ["O", 0.5183, 0.2557, 0.9091], ["O", 0.4323, 0.9422, 0.6626], ["N", 0.281, 0.4466, 0.7739], ["La", 0.8263, 0.023, 0.934], ["La", 0.5433, 0.9256, 0.758], ["N", 0.4518, 0.1393, 0.7827], ["O", 0.4515, 0.2791, 0.6604], ["N", 0.4807, 0.5139, 0.8958], ["N", 0.0119, 0.4642, 0.6033], ["O", 0.2895, 0.6418, 0.9679], ["La", 0.9331, 0.9538, 0.6259], ["O", 0.7055, 0.8543, 0.5981], ["O", 0.8955, 0.7581, 0.738], ["O", 0.7375, 0.5752, 0.8553], ["O", 0.7416, 0.287, 0.8395], ["La", 0.0161, 0.8081, 0.9333], ["La", 0.259, 0.4537, 0.6184], ["La", 0.0505, 0.4663, 0.9423], ["O", 0.8465, 0.6789, 0.6029], ["La", 0.6993, 0.6492, 0.8102], ["O", 0.8696, 0.5618, 0.802], ["O", 0.7108, 0.3422, 0.726], ["O", 0.1017, 0.6536, 0.6758], ["La", 0.4177, 0.0393, 0.9318], ["N", 0.0899, 0.2357, 0.8969], ["La", 0.3629, 0.0695, 0.6284], ["O", 0.8128, 0.9001, 0.8373], ["La", 0.0781, 0.0485, 0.8731], ["O", 0.9989, 0.9957, 0.9637], ["O", 0.392, 0.2447, 0.7175], ["N", 0.6616, 0.3417, 0.604], ["La", 0.5229, 0.3547, 0.8668], ["O", 0.9278, 0.5599, 0.9176], ["La", 0.904, 0.963, 0.7637], ["O", 0.8825, 0.8721, 0.9019], ["O", 0.456, 0.5099, 0.8304], ["La", 0.6418, 0.4903, 0.6357], ["O", 0.5991, 0.7948, 0.7199], ["La", 0.7369, 0.0693, 0.8248], ["O", 0.0403, 0.1088, 0.728], ["La", 0.2546, 0.2631, 0.6847], ["O", 0.3415, 0.1519, 0.9656], ["O", 0.1692, 0.8522, 0.602], ["N", 0.4902, 0.4919, 0.9617], ["O", 0.828, 0.7004, 0.6672], ["La", 0.6763, 0.4765, 0.9341], ["La", 0.6955, 0.3216, 0.773], ["La", 0.35, 0.3056, 0.7998], ["O", 0.5144, 0.9899, 0.9669], ["O", 0.2818, 0.7982, 0.7813], ["O", 0.6175, 0.8864, 0.9069], ["O", 0.3356, 0.6748, 0.6001], ["La", 0.4927, 0.5546, 0.7419], ["La", 0.7872, 0.2433, 0.6239], ["O", 0.2993, 0.1914, 0.5975], ["O", 0.8378, 0.6624, 0.9662], ["O", 0.6736, 0.3273, 0.9663], ["O", 0.1576, 0.3333, 0.9658], ["La", 0.3445, 0.6428, 0.8065], ["O", 0.0283, 0.5384, 0.7381], ["La", 0.5391, 0.84, 0.6322], ["La", 0.2775, 0.0462, 0.7446], ["N", 0.9987, 0.1652, 0.5884], ["La", 0.9159, 0.5093, 0.8476], ["N", 0.7855, 0.1079, 0.7765], ["La", 0.0885, 0.3594, 0.7431], ["O", 0.1242, 0.0613, 0.6574], ["O", 0.2811, 0.4724, 0.7137], ["La", 0.0309, 0.6536, 0.6308], ["La", 0.6735, 0.7536, 0.8762], ["O", 0.1833, 0.8343, 0.9657], ["O", 0.1567, 0.56, 0.8398], ["La", 0.884, 0.5544, 0.7004], ["La", 0.8216, 0.8849, 0.6937], ["O", 0.6742, 0.8384, 0.9654], ["N", 0.4092, 0.9588, 0.7226], ["O", 0.3018, 0.1676, 0.8433], ["O", 0.4971, 0.9046, 0.8239], ["N", 0.7815, 0.9829, 0.6547], ["N", 0.5293, 0.0171, 0.6044], ["La", 0.4658, 0.6798, 0.9368], ["La", 0.3289, 0.9768, 0.8162], ["O", 0.2354, 0.5799, 0.9123], ["O", 0.5869, 0.7394, 0.7794], ["O", 0.205, 0.0195, 0.9095], ["O", 0.1048, 0.9585, 0.7845], ["La", 0.2507, 0.4673, 0.875], ["La", 0.2798, 0.2752, 0.9334], ["O", 0.8521, 0.197, 0.9654]]}, "structure_after_r2scan": {"lattice_angstrom": [[9.228, 5.328, 0.0], [-9.228, 5.328, 0.0], [0.0, 0.0, 48.468]], "sites_fractional": [["Si", 0.9963, 0.4881, 0.5669], ["Si", 0.1703, 0.8448, 0.5675], ["Si", 0.9984, 0.0183, 0.5619], ["Si", 0.141, 0.3089, 0.5602], ["Si", 0.3278, 0.6657, 0.5681], ["Si", 0.3307, 0.1755, 0.5642], ["Si", 0.4997, 0.4999, 0.5656], ["Si", 0.67, 0.833, 0.5659], ["Si", 0.508, 0.0018, 0.5692], ["Si", 0.6626, 0.3336, 0.569], ["Si", 0.8357, 0.6678, 0.5685], ["Si", 0.8521, 0.165, 0.5624], ["C", 0.1629, 0.6689, 0.555], ["C", 0.3392, 0.0068, 0.5544], ["C", 0.168, 0.1641, 0.5479], ["C", 0.3227, 0.492, 0.5549], ["C", 0.4985, 0.8299, 0.5544], ["C", 0.5009, 0.3357, 0.5523], ["C", 0.668, 0.6658, 0.5535], ["C", 0.8255, 0.9926, 0.5491], ["C", 0.6746, 0.1687, 0.5553], ["C", 0.8332, 0.5001, 0.5546], ["C", 0.9998, 0.8407, 0.5551], ["C", 0.9969, 0.3357, 0.5482], ["Si", 0.1658, 0.6674, 0.5148], ["Si", 0.335, 0.0011, 0.5145], ["Si", 0.1674, 0.166, 0.5109], ["Si", 0.3307, 0.4981, 0.5141], ["Si", 0.4993, 0.8328, 0.5146], ["Si", 0.5012, 0.334, 0.5137], ["Si", 0.6674, 0.6662, 0.5141], ["Si", 0.8311, 0.998, 0.5117], ["Si", 0.669, 0.1673, 0.5146], ["Si", 0.8329, 0.4999, 0.5149], ["Si", 0.9996, 0.8348, 0.5143], ["Si", 0.9992, 0.3345, 0.5112], ["C", 0.1667, 0.5, 0.5006], ["C", 0.3333, 0.8333, 0.5006], ["C", 0.1667, 1.0, 0.5006], ["C", 0.3333, 0.3333, 0.5006], ["C", 0.5, 0.6667, 0.5006], ["C", 0.5, 0.1667, 0.5006], ["C", 0.6667, 0.5, 0.5006], ["C", 0.8333, 0.8333, 0.5006], ["C", 0.6667, 1.0, 0.5006], ["C", 0.8333, 0.3333, 0.5006], ["C", 0.0, 0.6667, 0.5006], ["C", 0.0, 0.1667, 0.5006], ["Si", 0.1667, 0.5, 0.4615], ["Si", 0.3333, 0.8333, 0.4615], ["Si", 0.1667, 1.0, 0.4615], ["Si", 0.3333, 0.3333, 0.4615], ["Si", 0.5, 0.6667, 0.4615], ["Si", 0.5, 0.1667, 0.4615], ["Si", 0.6667, 0.5, 0.4615], ["Si", 0.8333, 0.8333, 0.4615], ["Si", 0.6667, 1.0, 0.4615], ["Si", 0.8333, 0.3333, 0.4615], ["Si", 0.0, 0.6667, 0.4615], ["Si", 0.0, 0.1667, 0.4615], ["C", 0.1667, 0.6667, 0.4485], ["C", 0.3333, 0.0, 0.4485], ["C", 0.1667, 0.1667, 0.4485], ["C", 0.3333, 0.5, 0.4485], ["C", 0.5, 0.8333, 0.4485], ["C", 0.5, 0.3333, 0.4485], ["C", 0.6667, 0.6667, 0.4485], ["C", 0.8333, 0.0, 0.4485], ["C", 0.6667, 0.1667, 0.4485], ["C", 0.8333, 0.5, 0.4485], ["C", 0.0, 0.8333, 0.4485], ["C", 0.0, 0.3333, 0.4485], ["Si", 0.1667, 0.6667, 0.4096], ["Si", 0.3333, 0.0, 0.4096], ["Si", 0.1667, 0.1667, 0.4096], ["Si", 0.3333, 0.5, 0.4096], ["Si", 0.5, 0.8333, 0.4096], ["Si", 0.5, 0.3333, 0.4096], ["Si", 0.6667, 0.6667, 0.4096], ["Si", 0.8333, 0.0, 0.4096], ["Si", 0.6667, 0.1667, 0.4096], ["Si", 0.8333, 0.5, 0.4096], ["Si", 0.0, 0.8333, 0.4096], ["Si", 0.0, 0.3333, 0.4096], ["C", 1.0, 0.5, 0.3967], ["C", 0.1667, 0.8333, 0.3967], ["C", 0.0, 0.0, 0.3967], ["C", 0.1667, 0.3333, 0.3967], ["C", 0.3333, 0.6667, 0.3967], ["C", 0.3333, 0.1667, 0.3967], ["C", 0.5, 0.5, 0.3967], ["C", 0.6667, 0.8333, 0.3967], ["C", 0.5, 1.0, 0.3967], ["C", 0.6667, 0.3333, 0.3967], ["C", 0.8333, 0.6667, 0.3967], ["C", 0.8333, 0.1667, 0.3967], ["Si", 1.0, 0.5, 0.3576], ["Si", 0.1667, 0.8333, 0.3576], ["Si", 0.0, 0.0, 0.3576], ["Si", 0.1667, 0.3333, 0.3576], ["Si", 0.3333, 0.6667, 0.3576], ["Si", 0.3333, 0.1667, 0.3576], ["Si", 0.5, 0.5, 0.3576], ["Si", 0.6667, 0.8333, 0.3576], ["Si", 0.5, 1.0, 0.3576], ["Si", 0.6667, 0.3333, 0.3576], ["Si", 0.8333, 0.6667, 0.3576], ["Si", 0.8333, 0.1667, 0.3576], ["C", 0.1667, 0.6667, 0.3446], ["C", 0.3333, 0.0, 0.3446], ["C", 0.1667, 0.1667, 0.3446], ["C", 0.3333, 0.5, 0.3446], ["C", 0.5, 0.8333, 0.3446], ["C", 0.5, 0.3333, 0.3446], ["C", 0.6667, 0.6667, 0.3446], ["C", 0.8333, 0.0, 0.3446], ["C", 0.6667, 0.1667, 0.3446], ["C", 0.8333, 0.5, 0.3446], ["C", 0.0, 0.8333, 0.3446], ["C", 0.0, 0.3333, 0.3446], ["H", 0.1667, 0.6667, 0.3225], ["H", 0.3333, 0.0, 0.3225], ["H", 0.1667, 0.1667, 0.3225], ["H", 0.3333, 0.5, 0.3225], ["H", 0.5, 0.8333, 0.3225], ["H", 0.5, 0.3333, 0.3225], ["H", 0.6667, 0.6667, 0.3225], ["H", 0.8333, 0.0, 0.3225], ["H", 0.6667, 0.1667, 0.3225], ["H", 0.8333, 0.5, 0.3225], ["H", 0.0, 0.8333, 0.3225], ["H", 0.0, 0.3333, 0.3225], ["Si", 0.9983, 0.5004, 0.0101], ["Si", 0.1688, 0.834, 0.9991], ["Si", 0.0007, 0.0013, 0.9978], ["Si", 0.169, 0.3349, 0.9997], ["Si", 0.328, 0.6607, 0.0011], ["Si", 0.3364, 0.1633, 0.9992], ["Si", 0.4985, 0.498, 0.9968], ["Si", 0.6696, 0.8337, 0.9991], ["Si", 0.5022, 0.9954, 0.9997], ["Si", 0.6638, 0.3275, 0.9994], ["Si", 0.8338, 0.6684, 0.9999], ["Si", 0.8337, 0.1716, 0.9991], ["C", 0.1657, 0.6683, 0.0143], ["C", 0.3352, 0.9975, 0.0126], ["C", 0.1682, 0.1663, 0.0116], ["C", 0.3336, 0.498, 0.0131], ["C", 0.4991, 0.8284, 0.0126], ["C", 0.5, 0.3322, 0.0122], ["C", 0.6665, 0.6657, 0.0122], ["C", 0.8354, 0.0034, 0.0119], ["C", 0.6665, 0.1646, 0.013], ["C", 0.8299, 0.4985, 0.0132], ["C", 0.0018, 0.8351, 0.0121], ["C", 0.0015, 0.3339, 0.0136], ["Si", 0.1673, 0.668, 0.0533], ["Si", 0.3337, 0.0, 0.0515], ["Si", 0.1674, 0.1665, 0.0511], ["Si", 0.3346, 0.4994, 0.0516], ["Si", 0.5004, 0.8322, 0.0516], ["Si", 0.4994, 0.3329, 0.0511], ["Si", 0.666, 0.6665, 0.0511], ["Si", 0.8333, 0.0002, 0.0511], ["Si", 0.6658, 0.1655, 0.0517], ["Si", 0.8314, 0.4996, 0.0529], ["Si", 0.0004, 0.8347, 0.0513], ["Si", 0.0004, 0.3324, 0.053], ["C", 0.1667, 0.5, 0.0648], ["C", 0.3333, 0.8333, 0.0648], ["C", 0.1667, 1.0, 0.0648], ["C", 0.3333, 0.3333, 0.0648], ["C", 0.5, 0.6667, 0.0648], ["C", 0.5, 0.1667, 0.0648], ["C", 0.6667, 0.5, 0.0648], ["C", 0.8333, 0.8333, 0.0648], ["C", 0.6667, 1.0, 0.0648], ["C", 0.8333, 0.3333, 0.0648], ["C", 0.0, 0.6667, 0.0648], ["C", 0.0, 0.1667, 0.0648], ["Si", 0.1667, 0.5, 0.1039], ["Si", 0.3333, 0.8333, 0.1039], ["Si", 0.1667, 1.0, 0.1039], ["Si", 0.3333, 0.3333, 0.1039], ["Si", 0.5, 0.6667, 0.1039], ["Si", 0.5, 0.1667, 0.1039], ["Si", 0.6667, 0.5, 0.1039], ["Si", 0.8333, 0.8333, 0.1039], ["Si", 0.6667, 1.0, 0.1039], ["Si", 0.8333, 0.3333, 0.1039], ["Si", 0.0, 0.6667, 0.1039], ["Si", 0.0, 0.1667, 0.1039], ["C", 0.1667, 0.6667, 0.1169], ["C", 0.3333, 0.0, 0.1169], ["C", 0.1667, 0.1667, 0.1169], ["C", 0.3333, 0.5, 0.1169], ["C", 0.5, 0.8333, 0.1169], ["C", 0.5, 0.3333, 0.1169], ["C", 0.6667, 0.6667, 0.1169], ["C", 0.8333, 0.0, 0.1169], ["C", 0.6667, 0.1667, 0.1169], ["C", 0.8333, 0.5, 0.1169], ["C", 0.0, 0.8333, 0.1169], ["C", 0.0, 0.3333, 0.1169], ["Si", 0.1667, 0.6667, 0.1559], ["Si", 0.3333, 0.0, 0.1559], ["Si", 0.1667, 0.1667, 0.1559], ["Si", 0.3333, 0.5, 0.1559], ["Si", 0.5, 0.8333, 0.1559], ["Si", 0.5, 0.3333, 0.1559], ["Si", 0.6667, 0.6667, 0.1559], ["Si", 0.8333, 0.0, 0.1559], ["Si", 0.6667, 0.1667, 0.1559], ["Si", 0.8333, 0.5, 0.1559], ["Si", 0.0, 0.8333, 0.1559], ["Si", 0.0, 0.3333, 0.1559], ["C", 1.0, 0.5, 0.1687], ["C", 0.1667, 0.8333, 0.1687], ["C", 0.0, 0.0, 0.1687], ["C", 0.1667, 0.3333, 0.1687], ["C", 0.3333, 0.6667, 0.1687], ["C", 0.3333, 0.1667, 0.1687], ["C", 0.5, 0.5, 0.1687], ["C", 0.6667, 0.8333, 0.1687], ["C", 0.5, 1.0, 0.1687], ["C", 0.6667, 0.3333, 0.1687], ["C", 0.8333, 0.6667, 0.1687], ["C", 0.8333, 0.1667, 0.1687], ["Si", 1.0, 0.5, 0.2078], ["Si", 0.1667, 0.8333, 0.2078], ["Si", 0.0, 0.0, 0.2078], ["Si", 0.1667, 0.3333, 0.2078], ["Si", 0.3333, 0.6667, 0.2078], ["Si", 0.3333, 0.1667, 0.2078], ["Si", 0.5, 0.5, 0.2078], ["Si", 0.6667, 0.8333, 0.2078], ["Si", 0.5, 1.0, 0.2078], ["Si", 0.6667, 0.3333, 0.2078], ["Si", 0.8333, 0.6667, 0.2078], ["Si", 0.8333, 0.1667, 0.2078], ["C", 0.1667, 0.6667, 0.2208], ["C", 0.3333, 0.0, 0.2208], ["C", 0.1667, 0.1667, 0.2208], ["C", 0.3333, 0.5, 0.2208], ["C", 0.5, 0.8333, 0.2208], ["C", 0.5, 0.3333, 0.2208], ["C", 0.6667, 0.6667, 0.2208], ["C", 0.8333, 0.0, 0.2208], ["C", 0.6667, 0.1667, 0.2208], ["C", 0.8333, 0.5, 0.2208], ["C", 0.0, 0.8333, 0.2208], ["C", 0.0, 0.3333, 0.2208], ["H", 0.1667, 0.6667, 0.2429], ["H", 0.3333, 0.0, 0.2429], ["H", 0.1667, 0.1667, 0.2429], ["H", 0.3333, 0.5, 0.2429], ["H", 0.5, 0.8333, 0.2429], ["H", 0.5, 0.3333, 0.2429], ["H", 0.6667, 0.6667, 0.2429], ["H", 0.8333, 0.0, 0.2429], ["H", 0.6667, 0.1667, 0.2429], ["H", 0.8333, 0.5, 0.2429], ["H", 0.0, 0.8333, 0.2429], ["H", 0.0, 0.3333, 0.2429], ["La", 0.034, 0.7428, 0.7668], ["O", 0.8219, 0.4366, 0.6555], ["O", 0.3918, 0.5119, 0.6528], ["O", 0.5718, 0.4822, 0.7794], ["O", 0.4958, 0.5068, 0.5992], ["La", 0.3122, 0.7749, 0.7], ["La", 0.5566, 0.1849, 0.6965], ["O", 0.5165, 0.2634, 0.909], ["O", 0.4418, 0.9605, 0.6646], ["N", 0.2741, 0.4742, 0.7743], ["La", 0.8256, 0.0337, 0.9342], ["La", 0.5196, 0.9525, 0.763], ["N", 0.4445, 0.1631, 0.7846], ["O", 0.477, 0.2788, 0.6618], ["N", 0.4928, 0.5342, 0.8962], ["N", 0.9951, 0.4404, 0.6011], ["O", 0.2922, 0.6442, 0.9684], ["La", 0.9346, 0.9732, 0.6288], ["O", 0.7046, 0.8546, 0.5991], ["O", 0.8602, 0.8031, 0.7474], ["O", 0.7456, 0.6049, 0.8531], ["O", 0.7205, 0.3079, 0.8448], ["La", 0.0133, 0.8184, 0.9335], ["La", 0.2554, 0.4015, 0.6162], ["La", 0.0615, 0.4933, 0.9438], ["O", 0.8486, 0.6728, 0.6029], ["La", 0.7021, 0.6802, 0.8085], ["O", 0.8767, 0.5767, 0.7992], ["O", 0.7531, 0.3576, 0.7258], ["O", 0.1101, 0.6864, 0.6716], ["La", 0.4231, 0.0441, 0.9308], ["N", 0.0925, 0.2387, 0.8969], ["La", 0.3787, 0.0852, 0.6274], ["O", 0.8011, 0.9202, 0.8339], ["La", 0.078, 0.0559, 0.8734], ["O", 0.9987, 0.0004, 0.9638], ["O", 0.4301, 0.3078, 0.7208], ["N", 0.6442, 0.3269, 0.6041], ["La", 0.534, 0.3703, 0.8667], ["O", 0.9312, 0.5716, 0.9175], ["La", 0.9049, 0.0116, 0.7707], ["O", 0.8778, 0.8822, 0.9018], ["O", 0.4617, 0.546, 0.8312], ["La", 0.6419, 0.5013, 0.635], ["O", 0.5608, 0.8218, 0.7208], ["La", 0.7139, 0.089, 0.8292], ["O", 0.0493, 0.1571, 0.7366], ["La", 0.2954, 0.323, 0.6835], ["O", 0.3387, 0.1504, 0.9653], ["O", 0.1746, 0.8645, 0.6016], ["N", 0.4902, 0.4942, 0.9617], ["O", 0.7966, 0.7111, 0.6756], ["La", 0.6754, 0.481, 0.9346], ["La", 0.6936, 0.3421, 0.7729], ["La", 0.3511, 0.3416, 0.8016], ["O", 0.5108, 0.9872, 0.9663], ["O", 0.2614, 0.8126, 0.7851], ["O", 0.6122, 0.9026, 0.9072], ["O", 0.3212, 0.6566, 0.6022], ["La", 0.4883, 0.5868, 0.7435], ["La", 0.7889, 0.2499, 0.6244], ["O", 0.3007, 0.1992, 0.5965], ["O", 0.8388, 0.661, 0.9665], ["O", 0.6737, 0.3291, 0.9661], ["O", 0.1557, 0.3383, 0.9661], ["La", 0.3365, 0.6676, 0.8094], ["O", 0.0773, 0.6264, 0.7311], ["La", 0.5303, 0.8385, 0.6323], ["La", 0.2782, 0.1108, 0.7463], ["N", 0.9983, 0.1633, 0.5874], ["La", 0.9145, 0.528, 0.8462], ["N", 0.7537, 0.1352, 0.7814], ["La", 0.0917, 0.4049, 0.7421], ["O", 0.145, 0.1588, 0.6504], ["O", 0.2806, 0.5096, 0.7135], ["La", 0.0496, 0.6469, 0.626], ["La", 0.6686, 0.7661, 0.8755], ["O", 0.1734, 0.8226, 0.9656], ["O", 0.1472, 0.5564, 0.8422], ["La", 0.8927, 0.5728, 0.6961], ["La", 0.782, 0.8915, 0.6976], ["O", 0.6779, 0.8413, 0.9654], ["N", 0.3854, 0.9947, 0.7255], ["O", 0.3024, 0.2048, 0.8447], ["O", 0.4777, 0.9264, 0.8259], ["N", 0.7754, 0.9931, 0.6558], ["N", 0.5227, 0.0066, 0.6043], ["La", 0.4711, 0.6873, 0.9373], ["La", 0.3091, 0.0031, 0.8172], ["O", 0.2356, 0.5776, 0.9133], ["O", 0.5649, 0.7632, 0.7811], ["O", 0.2052, 0.0166, 0.9083], ["O", 0.108, 0.9905, 0.7871], ["La", 0.2515, 0.469, 0.8755], ["La", 0.2793, 0.2802, 0.9347], ["O", 0.8528, 0.2019, 0.966]]}, "definitions": "The barrier for holes is the channel's valence edge less the insulator's, and that for electrons is the insulator's conduction edge less the channel's. By our own rule, the glass's valence edge passes over one filled level for every 20 anions, which in oxides usually puts it 0.2 to 0.7 eV under the highest, and with nitrogen can put it further. Its conduction edge passes over up to as many empty levels that are spread over fewer than ten atoms.", "run_times": ["r²SCAN and HSE06 on the channel's crystal (8 atoms): 8 s on 16 vCPUs (Intel Xeon).", "melt, quench and vibrations of the glass with PET-MAD, 6 runs (92 atoms): 1,346 to 2,414 s each on 4 vCPUs (AMD EPYC).", "r²SCAN relaxation of the glass in the DFT code, 6 runs (92 atoms): 142 to 926 s each on 16 vCPUs (AMD EPYC, Intel Xeon).", "levels of the glass in the DFT code, once with HSE06 and twice with dielectric-dependent PBE0, 6 runs (92 atoms): 283 to 610 s each on 16 vCPUs (AMD EPYC, Intel Xeon).", "melt and quench of the insulator on the channel with PET-MAD, 10 runs (264 atoms): 1,027 to 1,614 s each on 16 vCPUs (AMD EPYC).", "r²SCAN relaxation of the stack in the DFT code, 10 runs (360 atoms): 288 to 1,242 s each on 16 vCPUs (AMD EPYC, Intel Xeon)."]}